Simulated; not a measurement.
{"formula": "LiTi3S6", "space_group": "P-3m1", "property": "magnetic ground state among collinear orders", "method": {"name": "r²SCAN+rVV10", "program": "dft", "known_error": "On metals with no moment on V to Ni or in an f shell in our tests, it told rightly whether a magnet has a net moment or is an antiferromagnet in 4 of 7, gave moments to 7 of 18 that have no magnetic order, and made weak magnets' moments several times too large. Its competing phases and elements may have used one too. Put on one zero, their energies agreed within 0.13 meV per atom in nine of ten, but about one magnetic run in fifty ended in another state."}, "notes": ["This is the lowest state found from seven collinear starts."], "caution": "Some of these results are doubtful; see the notes after them.", "values": {"magnetic_order": "none", "kind_of_order_is_decided_in_this_method": true, "net_moment_μB_per_formula_unit": 0.0}, "structure": {"cell": {"a": 3.414, "c": 17.627}, "sites": [["Li", "1a", 0, 0, 0], ["Ti", "1b", 0, 0, 0.5], ["Ti", "2c", 0, 0, 0.1774], ["S", "2d", "1/3", "2/3", 0.092], ["S", "2d", "1/3", "2/3", 0.4203], ["S", "2d", "1/3", "2/3", 0.7446]], "relaxed_in": "r²SCAN+rVV10", "starting_structure": "a calculated one from the Materials Project"}, "ground_state": {"method": "r²SCAN+rVV10", "program": "dft", "energy_above_hull_meV_per_atom": 18}, "notes_on_the_results": {"notes": ["The crystal's relaxation moved far from the starting structure.", "The crystal lies 18 meV per atom above another structure of this formula, one built by analogy with a form of Ti₃RuS₆, in space group R-3."]}}